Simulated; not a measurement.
{"material": "amorphous Al₀.₆Ta₀.₄O₁.₆₃N₀.₁₈ on monolayer MoTe₂", "family": "amorphous insulators on monolayer channels", "design": {"channel": "MoTe2", "host": "Al", "guest": "Ta", "share": 0.4, "nitrogen": 0.1}, "what": "one periodic stack of amorphous Al₀.₆Ta₀.₄O₁.₆₃N₀.₁₈ and monolayer MoTe₂, with two interfaces", "formula": "Al33Mo12Ta22H8N11O92Te24", "method": "A stack is periodic, with one perfect trigonal prismatic sheet of 12 formula units between the two faces of a film of the insulator. The film was melted and quenched alone by the learned potential PET-MAD, with every mass set to 25 u, and four hydrogens on each face, which extra anions balance (two H₂O in an oxide). Restraints kept it within 21 Å, the anions apart, and each hydrogen on an anion near its face. That potential, with D3's dispersion, laid the sheet on the film and set the stack's height. Then r²SCAN+rVV10 relaxed its atoms for up to about eight steps at Γ, and r²SCAN at one other k-point lined up the sheet and the film's middle by the potentials at their atoms. The insulator's edges are medians over 6 cells of the glass alone, which PET-MAD quenched and r²SCAN relaxed. They are from PBE0 with 1/ε∞ of exact exchange, in one snapshot of PET-MAD's zero-point and 300 K vibrations. The sheet is cut from the 2H crystal, as r²SCAN+rVV10 relaxes that. Its edges are the free sheet's in HSE06, each moved as spin–orbit coupling moves r²SCAN's. The code is our DFT code, but for the crystal, the spin–orbit shifts and the glass's ε∞, which are VASP's.", "check_against_measurements": {"summary": "This method failed its check, against 20 barriers for holes by photoemission on MoS₂ and WS₂ of one or more layers. A change of insulator was 1.31 eV off (root mean square), where 0.5 was allowed and predicting no change gives 1.28. The values were 1.0 eV off, and the worst, one each of TiO₂ and ZnO, 2.5 eV. Three changes of channel on silica were 0.95 eV off, against 0.57. Six conduction edges by internal photoemission were from 0.4 eV too low to 1.4 eV too high. These figures are from before hydrogen was tethered to the anions in the melt. The channel's gap, which the barrier for electrons subtracts, is unchecked, as are the density, the permittivity and the bonds.", "properties": {}}, "caveats": ["The barriers rest on the dipoles of the film's faces, which the potential and the assumed amount of hydrogen set, and the standard errors leave that out. The potential feels no long-range field, and nothing keeps a film unpolarised. So a stack's barriers are for the film's middle, between faces whose own can differ by 2 eV. An insulator that is grown on a sheet may meet it quite differently, and its screening of the sheet's gap isn't included.", "A stack has a gap if r²SCAN gives it over 0.3 eV at its one k-point. The others are averaged in, and the mean is unsound if they are the majority.", "By our own rule, a cell is partly crystallised if its cations' strongest Bragg peak is over half a perfect crystal's. Glassy ones have 0.15 to 0.4 of it, and some lie between.", "The hybrid's gaps of these glasses can miss those of real films by about 2 eV either way. Silica's is 9.9 eV against a measured 8.9 (Afanas'ev and Stesmans, 2000).", "The quick quench leaves defects in some films, such as molecules of water, or silicon with under four anions."], "this_stack": {"electron_barrier_ev": 1.257, "hole_barrier_ev": 2.797, "r2scan_gap_at_one_k_point_ev": 1.501}, "mean_of_all_stacks": {"electron_barrier_ev": 0.937, "hole_barrier_ev": 3.118, "percent_with_a_gap": 100.0}, "partly_crystallised": false, "strongest_bragg_peak_of_the_cations": 0.163, "closest_pair_across_without_hydrogen": {"atoms": "Te–Al", "angstrom": 3.03}, "hydrogens_on_no_anion": 0, "oxygens_with_two_or_more_hydrogens": 2, "quench_ps": 13.8, "structure_from_learned_potential": {"lattice_angstrom": [[12.271, 0.0, 0.0], [-6.135, 10.627, 0.0], [0.0, 0.0, 26.381]], "sites_fractional": [["Mo", 0.1672, 0.679, 0.0554], ["Te", 0.8337, 0.3445, 0.9873], ["Te", 0.8356, 0.3465, 0.1234], ["Mo", 0.3342, 0.0136, 0.0547], ["Te", 0.0004, 0.6777, 0.9868], ["Te", 0.0003, 0.6794, 0.1228], ["Mo", 0.1678, 0.1797, 0.0531], ["Te", 0.8339, 0.846, 0.9857], ["Te", 0.8342, 0.8452, 0.1227], ["Mo", 0.3353, 0.5145, 0.0542], ["Te", 0.0, 0.1787, 0.9857], ["Te", 0.0031, 0.1784, 0.1226], ["Mo", 0.5009, 0.8477, 0.056], ["Te", 0.1669, 0.5123, 0.9871], ["Te", 0.1684, 0.5121, 0.1226], ["Mo", 0.5043, 0.3476, 0.0535], ["Te", 0.1667, 0.0108, 0.9861], ["Te", 0.1665, 0.0136, 0.1217], ["Mo", 0.6682, 0.6794, 0.0544], ["Te", 0.3384, 0.35, 0.9854], ["Te", 0.3367, 0.3469, 0.12], ["Mo", 0.8353, 0.0125, 0.0548], ["Te", 0.5019, 0.6835, 0.9874], ["Te", 0.5016, 0.6792, 0.1227], ["Mo", 0.668, 0.1801, 0.0558], ["Te", 0.3332, 0.8452, 0.9873], ["Te", 0.3335, 0.8474, 0.1233], ["Mo", 0.8342, 0.512, 0.055], ["Te", 0.5025, 0.1787, 0.9864], ["Te", 0.5005, 0.1809, 0.1226], ["Mo", 1.0, 0.8453, 0.0543], ["Te", 0.67, 0.5144, 0.9853], ["Te", 0.6679, 0.5129, 0.1228], ["Mo", 0.0012, 0.3448, 0.055], ["Te", 0.6679, 0.0137, 0.9881], ["Te", 0.6694, 0.0135, 0.1234], ["O", 0.2551, 0.2755, 0.6004], ["O", 0.6511, 0.152, 0.702], ["Al", 0.5862, 0.7828, 0.8565], ["O", 0.744, 0.7099, 0.7615], ["O", 0.2316, 0.6776, 0.4455], ["Ta", 0.0865, 0.8831, 0.5624], ["O", 0.5084, 0.0025, 0.8835], ["Al", 0.7917, 0.67, 0.3328], ["O", 0.2, 0.9657, 0.2957], ["O", 0.6553, 0.2515, 0.4046], ["O", 0.0908, 0.4272, 0.7324], ["O", 0.2523, 0.9377, 0.6913], ["O", 0.7157, 0.4776, 0.5902], ["Al", 0.7835, 0.6097, 0.5512], ["Al", 0.7066, 0.0708, 0.7422], ["Ta", 0.1885, 0.2873, 0.483], ["Ta", 0.5543, 0.1656, 0.3516], ["O", 0.0598, 0.8208, 0.6326], ["Al", 0.3063, 0.9953, 0.7523], ["O", 0.0937, 0.7734, 0.8692], ["O", 0.1474, 0.6541, 0.6864], ["Ta", 0.5135, 0.4973, 0.4824], ["O", 0.4359, 0.5887, 0.504], ["O", 0.2003, 0.3307, 0.2295], ["O", 0.6782, 0.9369, 0.8737], ["O", 0.1066, 0.9877, 0.3948], ["Al", 0.1011, 0.2735, 0.282], ["O", 0.2967, 0.0549, 0.8688], ["N", 0.7152, 0.4563, 0.7928], ["Al", 0.5835, 0.7347, 0.3958], ["O", 0.0309, 0.5087, 0.3798], ["O", 0.3495, 0.8529, 0.6102], ["Al", 0.5801, 0.4326, 0.6294], ["O", 0.7936, 0.9078, 0.6261], ["O", 0.0324, 0.6073, 0.785], ["Ta", 0.2743, 0.1376, 0.2927], ["Al", 0.6616, 0.3406, 0.5486], ["O", 0.222, 0.215, 0.8037], ["O", 0.5751, 0.604, 0.4255], ["O", 0.8954, 0.3616, 0.7771], ["O", 0.9391, 0.1973, 0.2639], ["O", 0.9436, 0.3256, 0.4579], ["O", 0.8486, 0.7881, 0.4523], ["O", 0.9149, 0.6398, 0.7127], ["O", 0.4443, 0.74, 0.3805], ["Ta", 0.2938, 0.59, 0.8367], ["Al", 0.6708, 0.0609, 0.8425], ["N", 0.1469, 0.1671, 0.3148], ["O", 0.7199, 0.9916, 0.3313], ["Al", 0.4057, 0.7444, 0.6013], ["Al", 0.1221, 0.8798, 0.3509], ["O", 0.9841, 0.9298, 0.5295], ["Ta", 0.0078, 0.5263, 0.7234], ["O", 0.4707, 0.348, 0.8603], ["O", 0.0779, 0.5434, 0.519], ["O", 0.6628, 0.2513, 0.6032], ["O", 0.7456, 0.9398, 0.5209], ["O", 0.5727, 0.9925, 0.7847], ["O", 0.572, 0.9782, 0.5462], ["O", 0.4146, 0.1531, 0.7723], ["Al", 0.3108, 0.2824, 0.6631], ["O", 0.739, 0.9473, 0.7224], ["O", 0.4176, 0.7481, 0.8615], ["Ta", 0.0502, 0.372, 0.3936], ["O", 0.0481, 0.1898, 0.5245], ["Al", 0.949, 0.2393, 0.7657], ["Ta", 0.2644, 0.5687, 0.4988], ["O", 0.3468, 0.6364, 0.6494], ["Ta", 0.8048, 0.156, 0.3082], ["Al", 0.6242, 0.9558, 0.4824], ["O", 0.9105, 0.0073, 0.3908], ["O", 0.1988, 0.4525, 0.4397], ["O", 0.0207, 0.1446, 0.6313], ["O", 0.7852, 0.6947, 0.6538], ["Al", 0.2727, 0.8102, 0.6699], ["Al", 0.6643, 0.7883, 0.7428], ["Ta", 0.7424, 0.5646, 0.7384], ["Ta", 0.3651, 0.8284, 0.4034], ["O", 0.3106, 0.201, 0.227], ["Ta", 0.4223, 0.8264, 0.7731], ["O", 0.5819, 0.7045, 0.6902], ["O", 0.2517, 0.1814, 0.5071], ["O", 0.8756, 0.4079, 0.6773], ["Ta", 0.6501, 0.7124, 0.6272], ["O", 0.3422, 0.7216, 0.5394], ["Ta", 0.2581, 0.5115, 0.697], ["Al", 0.0762, 0.1106, 0.377], ["O", 0.8981, 0.4936, 0.874], ["O", 0.4286, 0.2062, 0.332], ["O", 0.15, 0.4114, 0.6424], ["Al", 0.0992, 0.6559, 0.4066], ["Ta", 0.7653, 0.239, 0.6511], ["O", 0.4429, 0.2809, 0.6348], ["O", 0.1398, 0.5538, 0.8629], ["Ta", 0.3546, 0.1978, 0.8279], ["Al", 0.0414, 0.6202, 0.8512], ["O", 0.1223, 0.3767, 0.3305], ["O", 0.4069, 0.0818, 0.5471], ["O", 0.6963, 0.7495, 0.3455], ["N", 0.7762, 0.3492, 0.5053], ["Al", 0.1272, 0.0986, 0.7551], ["O", 0.6696, 0.1971, 0.2985], ["O", 0.9492, 0.7986, 0.349], ["N", 0.5086, 0.3482, 0.5322], ["O", 0.5415, 0.546, 0.6089], ["O", 0.5859, 0.6454, 0.875], ["O", 0.1638, 0.9831, 0.7825], ["Al", 0.9361, 0.773, 0.6761], ["O", 0.7419, 0.7274, 0.5548], ["Al", 0.8219, 0.6248, 0.441], ["O", 0.7717, 0.5706, 0.3813], ["O", 0.7232, 0.096, 0.4476], ["Al", 0.7763, 0.0289, 0.3986], ["Ta", 0.3631, 0.2128, 0.562], ["N", 0.3085, 0.8795, 0.7968], ["O", 0.3701, 0.3743, 0.4532], ["Ta", 0.8898, 0.0426, 0.6743], ["O", 0.004, 0.1266, 0.7446], ["Al", 0.7709, 0.2583, 0.4508], ["O", 0.4689, 0.9973, 0.3644], ["N", 0.4448, 0.9129, 0.4655], ["O", 0.6908, 0.2174, 0.8554], ["N", 0.1918, 0.8407, 0.5231], ["Ta", 0.0893, 0.2942, 0.5881], ["N", 0.2025, 0.8026, 0.3745], ["O", 0.567, 0.8027, 0.5987], ["O", 0.201, 0.0351, 0.5984], ["O", 0.8695, 0.1855, 0.7035], ["O", 0.6632, 0.8789, 0.4285], ["O", 0.1051, 0.23, 0.4184], ["O", 0.8034, 0.1274, 0.7974], ["O", 0.5626, 0.776, 0.7901], ["Al", 0.6925, 0.9595, 0.5826], ["Ta", 0.7915, 0.3757, 0.8261], ["O", 0.95, 0.6899, 0.5478], ["N", 0.8801, 0.2176, 0.3692], ["Al", 0.1969, 0.9035, 0.8364], ["Al", 0.154, 0.9921, 0.6627], ["Al", 0.8239, 0.8539, 0.5123], ["O", 0.0569, 0.2927, 0.8236], ["O", 0.7124, 0.5511, 0.4903], ["N", 0.2095, 0.4181, 0.5359], ["O", 0.7684, 0.6344, 0.2698], ["O", 0.9851, 0.6569, 0.4487], ["Ta", 0.3837, 0.9209, 0.5341], ["Al", 0.0618, 0.6759, 0.5088], ["Al", 0.4785, 0.4905, 0.873], ["O", 0.3274, 0.4078, 0.7016], ["O", 0.9486, 0.3186, 0.5777], ["Al", 0.9367, 0.3874, 0.5201], ["O", 0.2212, 0.139, 0.6979], ["N", 0.3117, 0.6238, 0.7665], ["O", 0.9943, 0.9377, 0.6917], ["O", 0.7717, 0.0919, 0.6238], ["O", 0.3303, 0.4656, 0.8573], ["O", 0.4102, 0.8482, 0.7056], ["Al", 0.9378, 0.8824, 0.4024], ["O", 0.6209, 0.4604, 0.6935], ["H", 0.2053, 0.3981, 0.2092], ["H", 0.797, 0.5833, 0.2537], ["H", 0.2773, 0.2604, 0.2197], ["H", 0.7135, 0.819, 0.3231], ["H", 0.0687, 0.3635, 0.8441], ["H", 0.4503, 0.0311, 0.8744], ["H", 0.1319, 0.2829, 0.8239], ["H", 0.4598, 0.9108, 0.883]]}, "structure_after_r2scan": {"lattice_angstrom": [[12.271, 0.0, 0.0], [-6.135, 10.627, 0.0], [0.0, 0.0, 26.381]], "sites_fractional": [["Mo", 0.1872, 0.718, 0.0574], ["Te", 0.8551, 0.3837, 0.9887], ["Te", 0.8571, 0.3854, 0.1248], ["Mo", 0.3544, 0.0538, 0.0557], ["Te", 0.0215, 0.716, 0.9881], ["Te", 0.021, 0.7196, 0.125], ["Mo", 0.1891, 0.22, 0.0532], ["Te", 0.8548, 0.8849, 0.9863], ["Te", 0.8552, 0.8852, 0.1235], ["Mo", 0.3584, 0.5568, 0.0549], ["Te", 0.0208, 0.2193, 0.986], ["Te", 0.0238, 0.217, 0.1229], ["Mo", 0.5231, 0.8891, 0.0569], ["Te", 0.1886, 0.5536, 0.9883], ["Te", 0.1905, 0.5512, 0.1243], ["Mo", 0.527, 0.3866, 0.0545], ["Te", 0.187, 0.0501, 0.9867], ["Te", 0.1855, 0.0527, 0.1222], ["Mo", 0.689, 0.7191, 0.0552], ["Te", 0.3639, 0.3928, 0.9862], ["Te", 0.3584, 0.3871, 0.1205], ["Mo", 0.856, 0.0521, 0.0551], ["Te", 0.5245, 0.7264, 0.9883], ["Te", 0.5235, 0.7206, 0.124], ["Mo", 0.6888, 0.2187, 0.0571], ["Te", 0.3521, 0.8839, 0.9893], ["Te", 0.3547, 0.8879, 0.1247], ["Mo", 0.8564, 0.5519, 0.0566], ["Te", 0.5238, 0.2174, 0.9872], ["Te", 0.5216, 0.2197, 0.1242], ["Mo", 0.0203, 0.8836, 0.0551], ["Te", 0.6935, 0.5539, 0.9868], ["Te", 0.6891, 0.5525, 0.1239], ["Mo", 0.0232, 0.3843, 0.056], ["Te", 0.6893, 0.0546, 0.9881], ["Te", 0.6917, 0.0534, 0.1249], ["O", 0.2478, 0.2643, 0.5997], ["O", 0.643, 0.1396, 0.7019], ["Al", 0.5761, 0.7738, 0.8579], ["O", 0.741, 0.7014, 0.7608], ["O", 0.2266, 0.6686, 0.4453], ["Ta", 0.0807, 0.8732, 0.5621], ["O", 0.5062, 0.0023, 0.8839], ["Al", 0.789, 0.6613, 0.3327], ["O", 0.197, 0.9587, 0.2947], ["O", 0.6499, 0.2418, 0.4048], ["O", 0.0865, 0.4178, 0.7309], ["O", 0.248, 0.9291, 0.6911], ["O", 0.7095, 0.468, 0.5902], ["Al", 0.7791, 0.6006, 0.5515], ["Al", 0.7013, 0.061, 0.7423], ["Ta", 0.1821, 0.2785, 0.4828], ["Ta", 0.551, 0.1548, 0.3515], ["O", 0.0558, 0.8106, 0.6323], ["Al", 0.3041, 0.9905, 0.7516], ["O", 0.0879, 0.7672, 0.8669], ["O", 0.1429, 0.6442, 0.6856], ["Ta", 0.5103, 0.4912, 0.4832], ["O", 0.4324, 0.5837, 0.5039], ["O", 0.2046, 0.332, 0.231], ["O", 0.6695, 0.9286, 0.874], ["O", 0.1049, 0.9791, 0.3947], ["Al", 0.1008, 0.2672, 0.2818], ["O", 0.2924, 0.0489, 0.8679], ["N", 0.7115, 0.4451, 0.7897], ["Al", 0.5801, 0.725, 0.3955], ["O", 0.026, 0.4991, 0.38], ["O", 0.3462, 0.8446, 0.6105], ["Al", 0.573, 0.4236, 0.6287], ["O", 0.7863, 0.8972, 0.6254], ["O", 0.0247, 0.5989, 0.7832], ["Ta", 0.273, 0.1311, 0.2924], ["Al", 0.6566, 0.3316, 0.5486], ["O", 0.216, 0.2081, 0.803], ["O", 0.5718, 0.595, 0.4259], ["O", 0.894, 0.3542, 0.7762], ["O", 0.9395, 0.186, 0.2636], ["O", 0.9379, 0.3157, 0.4572], ["O", 0.8446, 0.7778, 0.4522], ["O", 0.9073, 0.6273, 0.7101], ["O", 0.4389, 0.7275, 0.3805], ["Ta", 0.2876, 0.5813, 0.8365], ["Al", 0.6664, 0.0547, 0.8433], ["N", 0.1463, 0.1612, 0.3155], ["O", 0.7201, 0.9799, 0.3312], ["Al", 0.3994, 0.7339, 0.6013], ["Al", 0.1201, 0.8719, 0.3498], ["O", 0.9782, 0.9196, 0.5292], ["Ta", 0.0018, 0.5162, 0.7224], ["O", 0.4624, 0.3406, 0.8614], ["O", 0.0734, 0.534, 0.5187], ["O", 0.655, 0.2398, 0.6029], ["O", 0.7401, 0.9298, 0.5207], ["O", 0.5683, 0.9857, 0.785], ["O", 0.5664, 0.9683, 0.546], ["O", 0.4104, 0.1482, 0.7715], ["Al", 0.3045, 0.2726, 0.6625], ["O", 0.732, 0.9371, 0.7217], ["O", 0.4075, 0.7444, 0.8584], ["Ta", 0.0447, 0.3615, 0.3929], ["O", 0.0437, 0.18, 0.524], ["Al", 0.9437, 0.2303, 0.7652], ["Ta", 0.2595, 0.5607, 0.4983], ["O", 0.3417, 0.6256, 0.6489], ["Ta", 0.8026, 0.1427, 0.3064], ["Al", 0.6186, 0.9452, 0.4819], ["O", 0.9081, 0.9975, 0.392], ["O", 0.1938, 0.4429, 0.4401], ["O", 0.0134, 0.1349, 0.6308], ["O", 0.7796, 0.6844, 0.6515], ["Al", 0.2685, 0.8011, 0.6706], ["Al", 0.6588, 0.7781, 0.7433], ["Ta", 0.7358, 0.5549, 0.7367], ["Ta", 0.3628, 0.8194, 0.4025], ["O", 0.3127, 0.1994, 0.2279], ["Ta", 0.4185, 0.8202, 0.7741], ["O", 0.5772, 0.6943, 0.6902], ["O", 0.2478, 0.1734, 0.5062], ["O", 0.8673, 0.3964, 0.6769], ["Ta", 0.6429, 0.7022, 0.6267], ["O", 0.3346, 0.7121, 0.5397], ["Ta", 0.2553, 0.5033, 0.698], ["Al", 0.0728, 0.1013, 0.377], ["O", 0.8913, 0.4891, 0.8722], ["O", 0.4251, 0.1949, 0.3329], ["O", 0.1461, 0.4015, 0.6421], ["Al", 0.0952, 0.6472, 0.4062], ["Ta", 0.7568, 0.2273, 0.6512], ["O", 0.4362, 0.2712, 0.6335], ["O", 0.1325, 0.5461, 0.86], ["Ta", 0.3498, 0.1919, 0.8274], ["Al", 0.0348, 0.614, 0.8495], ["O", 0.1185, 0.3704, 0.3301], ["O", 0.4006, 0.072, 0.5457], ["O", 0.6925, 0.7395, 0.3456], ["N", 0.771, 0.339, 0.5055], ["Al", 0.124, 0.0927, 0.755], ["O", 0.6661, 0.1829, 0.2992], ["O", 0.9468, 0.7894, 0.3491], ["N", 0.5036, 0.3383, 0.5316], ["O", 0.5335, 0.536, 0.6072], ["O", 0.5629, 0.6318, 0.8777], ["O", 0.16, 0.9766, 0.7813], ["Al", 0.9295, 0.7614, 0.6746], ["O", 0.7345, 0.7162, 0.5538], ["Al", 0.8171, 0.6141, 0.4409], ["O", 0.7683, 0.5614, 0.3812], ["O", 0.719, 0.0859, 0.4473], ["Al", 0.7737, 0.0197, 0.3983], ["Ta", 0.3575, 0.2032, 0.5613], ["N", 0.3049, 0.8735, 0.796], ["O", 0.3669, 0.3687, 0.4544], ["Ta", 0.8846, 0.0329, 0.6741], ["O", 0.9979, 0.1162, 0.7431], ["Al", 0.7646, 0.2478, 0.4508], ["O", 0.4674, 0.9854, 0.3651], ["N", 0.4391, 0.8999, 0.4657], ["O", 0.6895, 0.2123, 0.8553], ["N", 0.1878, 0.8321, 0.5229], ["Ta", 0.0856, 0.2869, 0.5882], ["N", 0.2, 0.7936, 0.3738], ["O", 0.5606, 0.7926, 0.598], ["O", 0.1952, 0.0246, 0.5983], ["O", 0.8631, 0.176, 0.7032], ["O", 0.6586, 0.8692, 0.4282], ["O", 0.1005, 0.2218, 0.4176], ["O", 0.7986, 0.1188, 0.7971], ["O", 0.5587, 0.7678, 0.7908], ["Al", 0.6879, 0.9495, 0.5824], ["Ta", 0.7892, 0.3683, 0.825], ["O", 0.9458, 0.6802, 0.5481], ["N", 0.8774, 0.2062, 0.368], ["Al", 0.1932, 0.8984, 0.8358], ["Al", 0.1478, 0.9808, 0.6624], ["Al", 0.818, 0.8436, 0.5118], ["O", 0.0519, 0.2837, 0.8222], ["O", 0.709, 0.5412, 0.4907], ["N", 0.2053, 0.4097, 0.5356], ["O", 0.7641, 0.6271, 0.2698], ["O", 0.9809, 0.6474, 0.4488], ["Ta", 0.3791, 0.9115, 0.5345], ["Al", 0.0578, 0.6668, 0.5087], ["Al", 0.4582, 0.4752, 0.8792], ["O", 0.323, 0.3976, 0.7015], ["O", 0.9451, 0.3099, 0.5767], ["Al", 0.9318, 0.3779, 0.5194], ["O", 0.2138, 0.129, 0.6967], ["N", 0.3072, 0.6135, 0.7656], ["O", 0.9856, 0.926, 0.6897], ["O", 0.7656, 0.0818, 0.6237], ["O", 0.3124, 0.4502, 0.8582], ["O", 0.4057, 0.8372, 0.706], ["Al", 0.936, 0.8727, 0.4027], ["O", 0.6109, 0.4512, 0.6927], ["H", 0.2412, 0.4187, 0.2213], ["H", 0.7977, 0.5854, 0.2501], ["H", 0.2808, 0.2607, 0.2216], ["H", 0.7104, 0.8098, 0.3234], ["H", 0.0648, 0.356, 0.8421], ["H", 0.4501, 0.0353, 0.8774], ["H", 0.1272, 0.2737, 0.823], ["H", 0.4532, 0.9112, 0.8849]]}, "definitions": "The barrier for holes is the channel's valence edge less the insulator's, and that for electrons is the insulator's conduction edge less the channel's. By our own rule, the glass's valence edge passes over one filled level for every 20 anions, which in oxides usually puts it 0.2 to 0.7 eV under the highest, and with nitrogen can put it further. Its conduction edge passes over up to as many empty levels that are spread over fewer than ten atoms.", "run_times": ["r²SCAN and HSE06 on the channel in our DFT code, 2 runs (3 to 12 atoms): 17 to 235 s each on 16 vCPUs (AMD EPYC, Intel Xeon).", "melt, quench and vibrations of the glass with PET-MAD, 6 runs (112 atoms): 1,071 to 1,195 s each on 4 vCPUs (Intel Xeon).", "r²SCAN relaxation of the glass in our DFT code, 6 runs (112 atoms): 168 to 369 s each on 16 vCPUs (AMD EPYC, Intel Xeon).", "levels of the glass in our DFT code, once with HSE06 and twice with dielectric-dependent PBE0, 6 runs (112 atoms): 182 to 324 s each on 16 vCPUs (AMD EPYC).", "melt and quench of the film with PET-MAD, 16 runs (166 atoms): 1,031 to 3,169 s each on 4 vCPUs (AMD EPYC, Intel Xeon).", "relaxation of the sheet on the film with PET-MAD and D3, 16 runs (202 atoms): 475 to 1,408 s each on 4 vCPUs (AMD EPYC, Intel Xeon).", "r²SCAN+rVV10 relaxation of the stack in our DFT code, 16 runs (202 atoms): 98 to 192 s each on 16 vCPUs (AMD EPYC, Intel Xeon)."]}